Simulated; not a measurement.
{"formula": "CeYO2S", "space_group": "P3m1", "property": "electric field gradients and quadrupole couplings", "method": {"name": "r²SCAN", "program": "dft", "known_error": "In our tests on 74 crystals, none a known magnet or with a U, 83 quadrupole couplings lay typically 10% from the measured ones, but small ones can be far off, and in four salts with nearly degenerate d orbitals Fe's Mössbauer splittings were mostly 1.6 to 3 times too large."}, "notes": ["The gradients are for atoms at rest. Vzz is the tensor's principal value of largest size. A coupling is the size of eQVzz/h, for the isotope's tabulated quadrupole moment Q (Stone, IAEA, INDC(NDS)-0833, 2021). A site's number counts its element's sites in the structure's order.", "Spin–orbit coupling is left out, which can move the gradients at and beside Ce. In our tests it moved some heavy elements' by next to nothing, and Bi's in Bi₂Se₃ by over half.", "The gradients are those of the magnetic state, whose order, uneven filling of the orbitals or slight distortion can give a site a gradient or an asymmetry that the structure's symmetry forbids. Where it makes a site's atoms differ, the largest is given. An NQR line leaves out the hyperfine field of that order, which would split it.", "The remaining notes are on the crystal's structure and ground state.", "r²SCAN leaves the 4f electron of trivalent Ce at the Fermi level, which can make an insulator a metal. A partly filled 4f shell has several states in r²SCAN, and a calculation can end in one that is up to 0.1 eV per atom above the lowest.", "Beside the open 4f shell of trivalent Ce, Eu or Yb, the gap in r²SCAN usually opens at the 4f levels, and was 4 to 8 times too narrow in our tests on five oxides.", "r²SCAN can choose the wrong magnetic order, or give one to a crystal that really has none."], "caution": "The crystal's structure or ground state is in some doubt; see the notes after the results.", "structure": {"cell": {"a": 3.897, "c": 6.74}, "sites": [["Ce", "1a", 0, 0, 0], ["Y", "1b", "1/3", "2/3", 0.4357], ["O", "1a", 0, 0, 0.3562], ["O", "1b", "1/3", "2/3", 0.0993], ["S", "1c", "2/3", "1/3", 0.7093]], "relaxed_in": "r²SCAN", "starting_structure": "a calculated one from the Open Quantum Materials Database"}, "values": {"sites": {"Ce": {"Vzz_1e21_V_per_m2": null}, "Y": {"Vzz_1e21_V_per_m2": 0.52, "asymmetry": 0.0}, "O1": {"Vzz_1e21_V_per_m2": -2.15, "asymmetry": 0.0, "Vzz_axis": "along c (towards a neighbouring Ce)", "isotope": "17O", "quadrupole_coupling_size_MHz": 1.33, "highest_NQR_line_MHz": 0.399}, "O2": {"Vzz_1e21_V_per_m2": -0.72, "asymmetry": 0.0, "Vzz_axis": "along c (towards a neighbouring Y)", "isotope": "17O", "quadrupole_coupling_size_MHz": 0.447, "highest_NQR_line_MHz": 0.134}, "S": {"Vzz_1e21_V_per_m2": 1.26, "asymmetry": 0.0, "isotope": "33S", "quadrupole_coupling_size_MHz": 2.11, "highest_NQR_line_MHz": 1.06}}}, "ground_state": {"method": "r²SCAN", "program": "dft", "energy_above_hull_meV_per_atom": 22, "magnetic_order": "ferromagnetic", "kind_of_order_is_decided_in_this_method": false}, "notes_on_the_results": {"notes": ["In 10²¹ V/m², Vzz comes out as +4.86 (asymmetry 0.00) at Ce. That isn't given as a value, since the f shell may be partly filled, and this calculation can't be relied on for which of its orbitals are filled.", "By Löwdin's projections, O1's p orbital along the axis of Vzz holds 1.68 electrons, and the two across it 1.66 each on average; O2's p orbital along the axis of Vzz holds 1.66 electrons, and the two across it 1.63 each on average. These counts move charge from anions to cations, so they compare only between sites with like neighbours, and to about 0.03 electron. In our tests an imbalance of under 0.2 electron followed the gradient poorly.", "The remaining notes are on the crystal's structure and ground state.", "The magnetic order is undecided, since the lowest states are too close to rank with confidence.", "The gap depends on the order: in r²SCAN and on the same k-points, another state, with opposed spins and no net moment, has a gap that is 0.07 eV wider."]}, "run_times": {"this_property": ["r²SCAN single point with electric field gradients (5 atoms, 576 k-points, spin-polarised): 77 s on 4 vCPUs (Intel Xeon).", "r²SCAN single point (5 atoms, 576 k-points, spin-polarised): 1.8 min on 4 vCPUs (Intel Xeon).", "Together these used 12 vCPU-minutes."]}}